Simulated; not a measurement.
{"formula": "Rh4Cu15Au", "space_group": "P4/mmm", "property": "relaxed structure and formation energy", "method": {"name": "r²SCAN", "program": "dft", "known_error": "On alloys and other crystals with few anions or none in our tests, it missed measured formation enthalpies by 0.05 eV per atom and volumes by 1.5% on average. Its competing phases and elements may have used any of our builds. Put on one zero, their energies agreed within 0.13 meV per atom in nine of ten, but about one magnetic run in fifty ended in another state."}, "notes": ["A learned potential took the relaxation's first steps, and DFT finished it. No distortion of lower symmetry was looked for, except any that an order of spins or orbitals brings, so the crystal may be unstable against one.", "The values with spin–orbit coupling rest on a further run, with no atom moved. All the others leave it out.", "The hull is built from a list of measured and predicted phases of these elements, in the same method. Most of those were relaxed by a learned potential and then loosely by DFT, which in a few left the potential's cell as it was.", "In our tests the cohesive energies of 22 transition metals missed by 0.4 eV per atom on average, and a compound carries its elements' errors in proportion.", "The states at the Fermi level are averaged over about 0.1 eV.", "A label such as Rh1 counts that element's sites, in the structure's order.", "The formation energy is relative to fcc Rh, fcc Cu and fcc Au.", "Our list of phases has no other structure of this formula, so none was compared."], "structure": {"cell": {"a": 3.667, "c": 18.305}, "sites": [["Rh", "2g", 0, 0, 0.2038], ["Rh", "2g", 0, 0, 0.4017], ["Cu", "1c", 0.5, 0.5, 0], ["Cu", "2e", 0, 0.5, 0.5], ["Cu", "2h", 0.5, 0.5, 0.203], ["Cu", "2h", 0.5, 0.5, 0.4011], ["Cu", "4i", 0, 0.5, 0.1045], ["Cu", "4i", 0, 0.5, 0.3025], ["Au", "1a", 0, 0, 0]], "relaxed_in": "r²SCAN", "before_relaxation": {"source": "a calculated one from the Alexandria database", "space_group": "P4/mmm", "cell": {"a": 3.721, "c": 18.5}, "sites": [["Rh", "2g", 0, 0, 0.2035], ["Rh", "2g", 0, 0, 0.4014], ["Cu", "1c", 0.5, 0.5, 0], ["Cu", "2e", 0, 0.5, 0.5], ["Cu", "2h", 0.5, 0.5, 0.2027], ["Cu", "2h", 0.5, 0.5, 0.4009], ["Cu", "4i", 0, 0.5, 0.1043], ["Cu", "4i", 0, 0.5, 0.3022], ["Au", "1a", 0, 0, 0]]}}, "values": {"formation_energy_eV_per_atom": 0.021, "energy_above_hull_meV_per_atom": 29, "cohesive_energy_eV_per_atom": 4.16, "band_gap_eV": 0.0, "states_at_fermi_level_per_eV_per_atom": 0.64, "unenhanced_sommerfeld_coefficient_mJ_per_K2_per_mol_of_atoms": 1.51, "density_g_per_cm3": 10.54, "volume_Å3_per_atom": 12.31, "magnetic_order": "none", "formation_energy_with_spin_orbit_eV_per_atom": 0.018, "band_gap_with_spin_orbit_eV": 0.0, "states_at_fermi_level_with_spin_orbit_per_eV_per_atom": 0.64, "dimensions_of_bonding": 3, "is_polar": false, "nearest_neighbours_Å": {"Cu–Cu": 2.57, "Rh–Cu": 2.57, "Cu–Au": 2.59}, "neighbours": {"Rh1 and Rh2": "12 Cu at 2.57 to 2.59 Å [cuboctahedron]", "Cu1": "4 Au at 2.59 Å and 8 Cu at 2.65 Å [cuboctahedron]", "Cu2, Cu3, Cu4 and Cu6": "4 Rh at 2.57 to 2.59 Å and 8 Cu at 2.57 to 2.59 Å [cuboctahedron]", "Cu5": "8 Cu (2 at 2.57, 4 at 2.59 and 2 at 2.65 Å), 2 Rh at 2.58 Å and 2 Au at 2.65 Å [cuboctahedron]", "Au": "12 Cu (4 at 2.59 and 8 at 2.65 Å) [cuboctahedron]"}, "shortest_distances_of_other_pairs_Å": {"Rh–Rh": 3.6, "Au–Au": 3.67, "Rh–Au": 3.73}, "lowest_mixture_of_other_formulas": [{"formula": "Cu", "share_of_atoms": 0.6}, {"formula": "Cu3Au", "space_group": "Pm-3m", "share_of_atoms": 0.2, "formation_energy_eV_per_atom": -0.041, "structure_is_from": "the Materials Project"}, {"formula": "Rh", "share_of_atoms": 0.2}], "energy_above_that_mixture_meV_per_atom": 29}, "notes_on_the_results": {"notes": ["No lower state came from starting with parallel or opposed spins."]}, "run_times": {"relaxation_and_ground_state": ["The learned potential PET-MAD, first guess at the structure, which DFT may not use (20 atoms): 14 s on 4 vCPUs (Intel Xeon).", "r²SCAN single point, 8 runs (20 atoms): from 21 s (128 k-points, light settings) to 82 s (128 k-points, spin-polarised, light settings) on 4 vCPUs (Intel Xeon), summing to 6.4 min.", "r²SCAN single point, 3 runs: from 27 s to 58 s (both of those: 40 atoms, 64 k-points, spin-polarised, light settings) on 16 vCPUs (Intel Xeon), summing to 1.9 min.", "r²SCAN relaxation, 2 runs (20 atoms): 18 s (144 k-points, 5 steps) and 65 s (900 k-points, 4 steps) on 16 vCPUs (Intel Xeon).", "r²SCAN single point with band energies (20 atoms, 256 k-points, bands at 124 k-points): 39 s on 16 vCPUs (Intel Xeon).", "r²SCAN single point with density of states (20 atoms, 98 k-points, 784-point k-mesh for the density of states): 18 s on 16 vCPUs (Intel Xeon).", "r²SCAN+SOC single point with density of states (20 atoms, 98 k-points, 784-point k-mesh for the density of states): 2.3 min on 16 vCPUs (Intel Xeon).", "Together these used 2.2 vCPU-hours."]}}